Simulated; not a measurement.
{"formula": "Na2TlPuF6", "space_group": "R3", "property": "refractive index and optical absorption", "method": {"name": "r²SCAN by independent particles, moved to HSE06's gap, without excitons, local fields, phonons or spin–orbit coupling", "program": "our DFT code", "known_error": "We have no test on magnets, and in our tests on 54 other crystals with direct gaps over 1.2 eV, it missed the refractive index measured below the gap by 3% on average."}, "notes": ["Spin–orbit coupling, which is left out, splits a partly filled f shell, and may change the gap and this spectrum markedly.", "The onsets share the error of HSE06's gap. We have no test on such magnets, and in our tests on four magnetic dioxides of actinides HSE06 missed the measured gap by 0.3 eV on average.", "Coordinates of k are in the reciprocal axes of the conventional cell.", "The remaining notes are on the crystal's structure and ground state.", "A partly filled 5f shell has several states in r²SCAN, and a calculation can end in one that is up to 0.1 eV per atom above the lowest, with another gap and another ranking of the magnetic orders.", "r²SCAN puts the filled 5f levels of plutonium too high and the empty ones too low, so the real gap may be much wider than r²SCAN's, as it was by 1.5 to 2 eV in our tests of three dioxides.", "With spin–orbit coupling a gap in r²SCAN is usually too narrow, so it needn't be nearer the real one than the gap without.", "r²SCAN can choose the wrong magnetic order, or give one to a crystal that really has none."], "caution": "Some of these results are doubtful; see the notes after them.", "values": {"refractive_index_at_long_wavelengths": 1.55, "electronic_permittivity": 2.41, "refractive_index_at_589_nm": 1.57, "refractive_index_at_589_nm_by_polarisation": {"across c": 1.56, "along c": 1.57}, "birefringence_at_long_wavelengths": 0.009, "birefringence_at_589_nm": 0.009, "abbe_number": 55, "onset_of_direct_absorption_at_1_per_μm_eV": 4.37, "onset_above_band_gap_eV": 0.57, "onset_of_direct_absorption_at_10_per_μm_eV": 6.97, "direct_absorption_at_589_nm_per_μm": 0, "efficiency_of_an_ideal_solar_cell_0.5_μm_thick_by_direct_absorption_percent": 0.1}, "structure": {"cell": {"a": 6.075, "c": 15.504}, "sites": [["Na", "3a", 0, 0, 0], ["Na", "3a", 0, 0, 0.4893], ["Tl", "3a", 0, 0, 0.2261], ["Pu", "3a", 0, 0, 0.7034], ["F", "9b", 0.0159, 0.3222, 0.0889], ["F", "9b", 0.0336, 0.5835, 0.2655]], "relaxed_in": "r²SCAN", "starting_structure": "a calculated one from the Alexandria database"}, "ground_state": {"method": "r²SCAN", "program": "our DFT code", "energy_above_hull_meV_per_atom": 77, "magnetic_order": "ferromagnetic", "kind_of_order_is_decided_in_this_method": false}, "repeats": [{"of": "an absorption spectrum", "report": ["Optical spectrum by independent particles, in VASP with r²SCAN, on the structure that r²SCAN relaxed in our DFT code, without excitons, local fields, phonons or spin–orbit coupling. It takes from our DFT code what the highest bands add to ε₁. VASP's own direct gap at our DFT code's k-point is 1.23 eV, against 1.25 in our DFT code. VASP's spectrum is moved to the first run's gaps in HSE06, which weren't repeated here.", "It gives: Kane energy of the transition across the least direct gap, 0.00 eV; photon energy at which absorption reaches 1 per μm, 4.38 eV; height of the onset of absorption above the band gap, 0.58 eV; absorption coefficient at 589 nm, 0.00 per μm; refractive index at 589 nm, 1.57; birefringence at 589 nm, 0.009; electronic permittivity by independent particles, 2.42; Abbe number, 54.7; long-wave birefringence by independent particles, 0.009; limiting solar efficiency of a film 500 nm thick, 0.1%.", "The order of its spins splits polarisations that the printed crystal makes alike, so we don't rely on its spread of the onsets."]}], "notes_on_the_results": {"notes": ["Every transition is moved up by 2.55 eV, which makes the least direct gap 3.80 eV, as in HSE06. That is also its band gap, to within 0.02 eV.", "The transition across r²SCAN's least direct gap, at the zone-boundary point k = (0.5, 0, 0.5), is forbidden or nearly so: its Kane energy 2|p|²/m is under 0.01 eV. No transition at that point up to 3.0 eV higher has a mean Kane energy of 1 eV.", "Direct absorption that is under 1 per μm, but can still matter in a thick piece, begins at the least direct gap of 3.80 eV.", "Some polarisation reaches 1 per μm at 3.82 eV, and each has done so by 5.27 eV. But they don't all reach it at once until 5.43 eV. By axis, it is first reached at 4.37 eV across c and 3.95 eV along c.", "Up to 11 eV, the mean ε₂, smoothed by 0.1 eV, has peaks of 0.67 at 7.2 eV, 2.5 at 8.5 eV and 2.5 at 10.4 eV.", "The shift exceeds the gap that it corrects, so the strength of the absorption near the edge is uncertain. Where that absorption is strong, the index is uncertain too, even at long wavelengths. In a magnet one shift for all transitions is crude, and those within an ion's own shell, which colour many such crystals, are missing. Its magnetic order, with its orbitals, has less symmetry than the given structure, and so adds to any difference between polarisations. Domains, or warmth, would average that part out. With Tl and Pu, spin–orbit coupling could lower the edge by anything from almost nothing to about 1.2 eV, and no value from this spectrum is corrected for that. If p, d or f levels of Tl and Pu form a band edge, spin–orbit coupling mixes them, which can brighten a weak or forbidden transition, though not one that parity forbids, and can shrink the spread between polarisations. r²SCAN misplaces the f levels of Pu, so the transitions from or to them are unreliable.", "The remaining notes are on the crystal's structure and ground state.", "The ground state's moments on plutonium are the spins alone, without the orbital moments that spin–orbit coupling brings. The real moments on plutonium, and their order, may be quite different, or they may vanish.", "The magnetic order is undecided, since the lowest states are too close to rank with confidence.", "A distortion to a lower symmetry strains the crystal by up to 0.8% and shifts atoms by up to 0.06 Å, which is averaged out in the structure that is given."]}, "run_times": {"this_property": ["Our DFT code, HSE06 single point with band energies, 2 runs (10 atoms, 60 k-points, bands at 9 k-points, spin-polarised): 5.6 to 7.9 min each on 16 vCPUs (Intel Xeon).", "Our DFT code, PBEsol+U single point, 2 runs (10 atoms, 3×3×3 k-mesh, spin-polarised): 27 to 49 s each on 4 vCPUs (Intel Xeon).", "Our DFT code, PBEsol+U search for the lowest filling of the orbitals (10 atoms, 3×3×3 k-mesh, spin-polarised, light settings): 82 s on 4 vCPUs (Intel Xeon).", "Our DFT code, r²SCAN single point with independent-particle optics, 2 runs (10 atoms, 6×6×6 k-mesh, spin-polarised): 3.0 min (1 k-point for the optics, 26 empty bands) and 12 min (47 empty bands, k·p interpolation between the k-points) on 16 vCPUs (Intel Xeon).", "Together these used 7.7 vCPU-hours."]}}